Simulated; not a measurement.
{"material": "amorphous SiZrO₄ on monolayer MoTe₂", "family": "amorphous insulators on monolayer channels", "design": {"channel": "MoTe2", "host": "Zr", "guest": "Si", "share": 0.5, "nitrogen": 0}, "what": "one periodic stack of amorphous SiZrO₄ and monolayer MoTe₂, with two interfaces", "formula": "Mo12Zr24H8O100Si24Te24", "method": "A stack is periodic, with one perfect trigonal prismatic sheet of 12 formula units between the two faces of a film of the insulator. The film was melted and quenched alone by the learned potential PET-MAD, with every mass set to 25 u, and four hydrogens on each face, which extra anions balance (two H₂O in an oxide). Restraints kept it within 21 Å, the anions apart, and each hydrogen on an anion near its face. That potential, with D3's dispersion, laid the sheet on the film and set the stack's height. Then r²SCAN+rVV10 relaxed its atoms for up to about eight steps at Γ, and r²SCAN at one other k-point lined up the sheet and the film's middle by the potentials at their atoms. The insulator's edges are medians over 6 cells of the glass alone, which PET-MAD quenched and r²SCAN relaxed. They are from PBE0 with 1/ε∞ of exact exchange, in one snapshot of PET-MAD's zero-point and 300 K vibrations. The sheet is cut from the 2H crystal, as r²SCAN+rVV10 relaxes that. Its edges are the free sheet's in HSE06, each moved as spin–orbit coupling moves r²SCAN's. The code is our DFT code, but for the crystal, the spin–orbit shifts and the glass's ε∞, which are VASP's.", "check_against_measurements": {"summary": "This method failed its check, against 20 barriers for holes by photoemission on MoS₂ and WS₂ of one or more layers. A change of insulator was 1.31 eV off (root mean square), where 0.5 was allowed and predicting no change gives 1.28. The values were 1.0 eV off, and the worst, one each of TiO₂ and ZnO, 2.5 eV. Three changes of channel on silica were 0.95 eV off, against 0.57. Six conduction edges by internal photoemission were from 0.4 eV too low to 1.4 eV too high. These figures are from before hydrogen was tethered to the anions in the melt. The channel's gap, which the barrier for electrons subtracts, is unchecked, as are the density, the permittivity and the bonds.", "properties": {}}, "caveats": ["The barriers rest on the dipoles of the film's faces, which the potential and the assumed amount of hydrogen set, and the standard errors leave that out. The potential feels no long-range field, and nothing keeps a film unpolarised. So a stack's barriers are for the film's middle, between faces whose own can differ by 2 eV. An insulator that is grown on a sheet may meet it quite differently, and its screening of the sheet's gap isn't included.", "A stack has a gap if r²SCAN gives it over 0.3 eV at its one k-point. The others are averaged in, and the mean is unsound if they are the majority.", "By our own rule, a cell is partly crystallised if its cations' strongest Bragg peak is over half a perfect crystal's. Glassy ones have 0.15 to 0.4 of it, and some lie between.", "The hybrid's gaps of these glasses can miss those of real films by about 2 eV either way. Silica's is 9.9 eV against a measured 8.9 (Afanas'ev and Stesmans, 2000).", "The quick quench leaves defects in some films, such as molecules of water, or silicon with under four anions."], "against_photoemission": "This very pair wasn't compared. In the check's SiO₂ on multilayer MoTe₂, the insulator's conduction edge over the channel's valence edge is 0.28 eV below one group's measured value. This design may miss by another amount.", "this_stack": {"electron_barrier_ev": 1.606, "hole_barrier_ev": 4.329, "r2scan_gap_at_one_k_point_ev": 1.522}, "mean_of_all_stacks": {"electron_barrier_ev": 1.732, "hole_barrier_ev": 4.203, "percent_with_a_gap": 100.0}, "partly_crystallised": false, "strongest_bragg_peak_of_the_cations": 0.177, "closest_pair_across_without_hydrogen": {"atoms": "Te–O", "angstrom": 3.16}, "hydrogens_on_no_anion": 0, "oxygens_with_two_or_more_hydrogens": 0, "silicons_with_under_four_anions": 0, "quench_ps": 14.1, "structure_from_learned_potential": {"lattice_angstrom": [[12.271, 0.0, 0.0], [-6.135, 10.627, 0.0], [0.0, 0.0, 27.006]], "sites_fractional": [["Mo", 0.1575, 0.6691, 0.0621], ["Te", 0.8246, 0.3379, 0.9935], ["Te", 0.8216, 0.3341, 0.127], ["Mo", 0.3222, 0.0019, 0.0596], ["Te", 0.991, 0.6711, 0.9975], ["Te", 0.9888, 0.6691, 0.1283], ["Mo", 0.1571, 0.1693, 0.06], ["Te", 0.8244, 0.8355, 0.9943], ["Te", 0.8217, 0.8359, 0.128], ["Mo", 0.3242, 0.5038, 0.0595], ["Te", 0.9899, 0.1695, 0.9938], ["Te", 0.9901, 0.1682, 0.1269], ["Mo", 0.4905, 0.8357, 0.0595], ["Te", 0.1556, 0.5034, 0.9943], ["Te", 0.1574, 0.5006, 0.1273], ["Mo", 0.4904, 0.3374, 0.0592], ["Te", 0.1554, 0.0015, 0.9936], ["Te", 0.1592, 0.0054, 0.1276], ["Mo", 0.657, 0.6691, 0.0604], ["Te", 0.323, 0.3365, 0.9931], ["Te", 0.3242, 0.3373, 0.1256], ["Mo", 0.8234, 0.0023, 0.0602], ["Te", 0.4914, 0.6693, 0.9929], ["Te", 0.4899, 0.669, 0.1262], ["Mo", 0.6573, 0.1694, 0.059], ["Te", 0.3216, 0.8334, 0.9939], ["Te", 0.3251, 0.8376, 0.1267], ["Mo", 0.8219, 0.5018, 0.0613], ["Te", 0.4895, 0.1697, 0.9934], ["Te", 0.4901, 0.1692, 0.1244], ["Mo", 0.9905, 0.8384, 0.0622], ["Te", 0.6585, 0.5038, 0.9933], ["Te", 0.6549, 0.5013, 0.127], ["Mo", 0.9896, 0.3356, 0.0606], ["Te", 0.657, 0.0018, 0.9928], ["Te", 0.6567, 0.003, 0.1257], ["O", 0.7147, 0.2248, 0.6099], ["O", 0.7124, 0.8395, 0.555], ["O", 0.4207, 0.2439, 0.8347], ["O", 0.5006, 0.0638, 0.5329], ["O", 0.6198, 0.5547, 0.3234], ["Si", 0.4785, 0.0146, 0.3969], ["O", 0.5329, 0.9045, 0.7716], ["Si", 0.8872, 0.5753, 0.8363], ["O", 0.6244, 0.6957, 0.8561], ["O", 0.7987, 0.4248, 0.8368], ["O", 0.8794, 0.0489, 0.3821], ["Zr", 0.0348, 0.8767, 0.564], ["Zr", 0.3191, 0.1745, 0.6067], ["O", 0.4034, 0.634, 0.7798], ["O", 0.2031, 0.0051, 0.4478], ["O", 0.4245, 0.23, 0.5366], ["Si", 0.5592, 0.6136, 0.6374], ["O", 0.5215, 0.8651, 0.5296], ["Si", 0.1374, 0.2874, 0.5514], ["O", 0.2481, 0.3956, 0.5183], ["O", 0.2094, 0.6411, 0.6059], ["O", 0.9911, 0.879, 0.3953], ["O", 0.903, 0.1656, 0.6434], ["O", 0.1168, 0.0869, 0.3079], ["O", 0.8446, 0.729, 0.6967], ["O", 0.0836, 0.6977, 0.7043], ["O", 0.5761, 0.4847, 0.8161], ["O", 0.9189, 0.4933, 0.6529], ["O", 0.1741, 0.1845, 0.7314], ["Zr", 0.0187, 0.5073, 0.7266], ["O", 0.2854, 0.2212, 0.2314], ["Si", 0.6739, 0.6325, 0.817], ["Zr", 0.2479, 0.73, 0.4403], ["O", 0.6628, 0.9764, 0.6095], ["O", 0.4861, 0.1688, 0.6218], ["O", 0.813, 0.6534, 0.8284], ["Si", 0.5085, 0.3452, 0.7931], ["O", 0.1063, 0.368, 0.5927], ["O", 0.5286, 0.374, 0.4172], ["Zr", 0.5114, 0.5101, 0.3821], ["Si", 0.2858, 0.5632, 0.7443], ["O", 0.6613, 0.7518, 0.6609], ["Zr", 0.9547, 0.9434, 0.3353], ["O", 0.4421, 0.7932, 0.8785], ["Zr", 0.6448, 0.7222, 0.4912], ["O", 0.7827, 0.9208, 0.7163], ["O", 0.3511, 0.3234, 0.6504], ["O", 0.3639, 0.4739, 0.3376], ["O", 0.4726, 0.1269, 0.4315], ["O", 0.508, 0.4434, 0.2406], ["O", 0.9961, 0.849, 0.4937], ["Zr", 0.5638, 0.062, 0.6426], ["O", 0.4261, 0.5974, 0.621], ["O", 0.5776, 0.6846, 0.2517], ["Zr", 0.2479, 0.7815, 0.6502], ["O", 0.4229, 0.0459, 0.7749], ["O", 0.6617, 0.0916, 0.7034], ["Si", 0.7043, 0.1935, 0.3546], ["Si", 0.4236, 0.9118, 0.5427], ["Si", 0.9259, 0.1969, 0.3939], ["O", 0.6498, 0.3027, 0.4825], ["O", 0.6106, 0.6862, 0.4128], ["O", 0.1846, 0.2053, 0.5789], ["O", 0.759, 0.0036, 0.2428], ["O", 0.4219, 0.339, 0.7474], ["Zr", 0.6826, 0.8854, 0.3898], ["Si", 0.5861, 0.2842, 0.4291], ["Zr", 0.3635, 0.0627, 0.8392], ["O", 0.2698, 0.0089, 0.2654], ["Zr", 0.0428, 0.2228, 0.7039], ["O", 0.6316, 0.0632, 0.3906], ["O", 0.5363, 0.5264, 0.6864], ["O", 0.7161, 0.4434, 0.5715], ["Zr", 0.53, 0.7723, 0.8239], ["O", 0.4146, 0.0128, 0.3456], ["Zr", 0.9369, 0.6652, 0.6536], ["Si", 0.7363, 0.5805, 0.561], ["O", 0.003, 0.0438, 0.6793], ["O", 0.8505, 0.3829, 0.7483], ["O", 0.2715, 0.6398, 0.6958], ["Si", 0.331, 0.5256, 0.4888], ["Zr", 0.736, 0.0611, 0.7629], ["O", 0.4707, 0.6045, 0.51], ["O", 0.4123, 0.8813, 0.4235], ["O", 0.8951, 0.3179, 0.5416], ["Si", 0.4019, 0.403, 0.6998], ["O", 0.2962, 0.4513, 0.7108], ["O", 0.0111, 0.1952, 0.5208], ["O", 0.4671, 0.0285, 0.886], ["Si", 0.7439, 0.3221, 0.791], ["O", 0.875, 0.6834, 0.5852], ["O", 0.9915, 0.6251, 0.7916], ["O", 0.9219, 0.1743, 0.7551], ["O", 0.7619, 0.8573, 0.3255], ["O", 0.3456, 0.4819, 0.4324], ["Zr", 0.2429, 0.5157, 0.6338], ["O", 0.4074, 0.9237, 0.6917], ["Si", 0.6158, 0.5778, 0.2647], ["O", 0.6159, 0.317, 0.7727], ["Si", 0.8856, 0.2029, 0.5079], ["Zr", 0.6232, 0.8534, 0.2768], ["O", 0.9379, 0.9422, 0.5948], ["O", 0.7145, 0.9387, 0.8236], ["Zr", 0.6066, 0.2632, 0.5546], ["O", 0.7598, 0.0773, 0.5262], ["Si", 0.435, 0.2951, 0.2511], ["O", 0.9622, 0.6142, 0.8884], ["O", 0.6761, 0.7037, 0.7647], ["Zr", 0.1248, 0.8113, 0.7777], ["O", 0.2821, 0.8057, 0.7701], ["O", 0.8517, 0.2387, 0.3547], ["O", 0.1492, 0.499, 0.7701], ["O", 0.1879, 0.9194, 0.8383], ["O", 0.6971, 0.8914, 0.4617], ["Zr", 0.3375, 0.0625, 0.4979], ["Si", 0.4171, 0.921, 0.7516], ["O", 0.6446, 0.1566, 0.3004], ["O", 0.0986, 0.9325, 0.74], ["Si", 0.0716, 0.8715, 0.4414], ["O", 0.2227, 0.0511, 0.6615], ["Zr", 0.8293, 0.9734, 0.6379], ["O", 0.0993, 0.7963, 0.6198], ["O", 0.7176, 0.1847, 0.8065], ["O", 0.0736, 0.2903, 0.3847], ["O", 0.9536, 0.8291, 0.282], ["O", 0.3006, 0.8652, 0.5085], ["O", 0.1055, 0.7603, 0.4344], ["Si", 0.2455, 0.1229, 0.2803], ["Si", 0.1301, 0.0505, 0.7037], ["Si", 0.7432, 0.7721, 0.7131], ["O", 0.7312, 0.6238, 0.5057], ["O", 0.5105, 0.2259, 0.2333], ["O", 0.6261, 0.5848, 0.5931], ["O", 0.2613, 0.6073, 0.4858], ["O", 0.3952, 0.8975, 0.6021], ["O", 0.2144, 0.611, 0.3837], ["Zr", 0.2262, 0.4592, 0.3771], ["Si", 0.6667, 0.9405, 0.5496], ["O", 0.0577, 0.3969, 0.679], ["O", 0.7499, 0.6172, 0.2386], ["Zr", 0.461, 0.0687, 0.2764], ["O", 0.4847, 0.9204, 0.2467], ["O", 0.8834, 0.2173, 0.4488], ["O", 0.2197, 0.0107, 0.5574], ["O", 0.5471, 0.8451, 0.341], ["O", 0.6741, 0.2923, 0.3825], ["Zr", 0.9038, 0.3255, 0.6156], ["O", 0.3847, 0.2294, 0.3076], ["H", 0.8233, 0.6889, 0.254], ["H", 0.0335, 0.8462, 0.2686], ["H", 0.7766, 0.0887, 0.247], ["H", 0.4118, 0.8568, 0.2294], ["H", 0.0142, 0.703, 0.8946], ["H", 0.4397, 0.8689, 0.8873], ["H", 0.7797, 0.9337, 0.8413], ["H", 0.5579, 0.0766, 0.8851]]}, "structure_after_r2scan": {"lattice_angstrom": [[12.271, 0.0, 0.0], [-6.135, 10.627, 0.0], [0.0, 0.0, 27.006]], "sites_fractional": [["Mo", 0.1516, 0.7246, 0.0628], ["Te", 0.8115, 0.3915, 0.9933], ["Te", 0.8089, 0.3904, 0.13], ["Mo", 0.3025, 0.0498, 0.0609], ["Te", 0.9773, 0.7257, 0.9998], ["Te", 0.9759, 0.7247, 0.126], ["Mo", 0.1528, 0.2254, 0.0614], ["Te", 0.8112, 0.8921, 0.9934], ["Te", 0.8106, 0.891, 0.13], ["Mo", 0.303, 0.5506, 0.0615], ["Te", 0.9777, 0.2252, 0.9982], ["Te", 0.9781, 0.2243, 0.1257], ["Mo", 0.4775, 0.8987, 0.0613], ["Te", 0.1433, 0.5585, 0.9941], ["Te", 0.1442, 0.5572, 0.1301], ["Mo", 0.4772, 0.4013, 0.0601], ["Te", 0.1439, 0.0582, 0.9933], ["Te", 0.1446, 0.0583, 0.1294], ["Mo", 0.6531, 0.7248, 0.0613], ["Te", 0.3097, 0.3925, 0.9927], ["Te", 0.3116, 0.3924, 0.1294], ["Mo", 0.8035, 0.0503, 0.0618], ["Te", 0.4782, 0.7241, 0.998], ["Te", 0.4784, 0.725, 0.1251], ["Mo", 0.652, 0.2251, 0.0608], ["Te", 0.3084, 0.8883, 0.994], ["Te", 0.3126, 0.8937, 0.1301], ["Mo", 0.8018, 0.5492, 0.0617], ["Te", 0.477, 0.2253, 0.9971], ["Te", 0.4771, 0.2265, 0.1227], ["Mo", 0.9773, 0.9002, 0.0618], ["Te", 0.6458, 0.5592, 0.9925], ["Te", 0.6427, 0.5572, 0.1292], ["Mo", 0.9768, 0.3988, 0.0621], ["Te", 0.6448, 0.0577, 0.9935], ["Te", 0.6441, 0.0591, 0.1293], ["O", 0.7169, 0.2152, 0.6086], ["O", 0.7281, 0.8444, 0.5566], ["O", 0.4128, 0.2295, 0.8284], ["O", 0.5029, 0.0469, 0.5347], ["O", 0.6424, 0.5536, 0.3317], ["Si", 0.4875, 0.0028, 0.398], ["O", 0.5306, 0.8892, 0.769], ["Si", 0.8806, 0.5569, 0.8358], ["O", 0.6185, 0.6766, 0.8523], ["O", 0.7928, 0.4057, 0.8355], ["O", 0.8865, 0.0459, 0.3897], ["Zr", 0.0435, 0.8638, 0.565], ["Zr", 0.3201, 0.1584, 0.6046], ["O", 0.4067, 0.6217, 0.7792], ["O", 0.2093, 0.9929, 0.4476], ["O", 0.4299, 0.2162, 0.5346], ["Si", 0.5591, 0.6009, 0.6316], ["O", 0.5225, 0.8488, 0.5268], ["Si", 0.1396, 0.2706, 0.5497], ["O", 0.252, 0.3917, 0.5221], ["O", 0.2009, 0.6153, 0.6069], ["O", 0.9938, 0.87, 0.3981], ["O", 0.8975, 0.1464, 0.6407], ["O", 0.1299, 0.0863, 0.3138], ["O", 0.8419, 0.7161, 0.6931], ["O", 0.0823, 0.6762, 0.7039], ["O", 0.5654, 0.4679, 0.8069], ["O", 0.9169, 0.4759, 0.6529], ["O", 0.1651, 0.162, 0.7287], ["Zr", 0.0167, 0.4885, 0.7273], ["O", 0.3021, 0.2186, 0.2377], ["Si", 0.6663, 0.6141, 0.8122], ["Zr", 0.2573, 0.7213, 0.4394], ["O", 0.6648, 0.9716, 0.601], ["O", 0.4862, 0.1546, 0.6205], ["O", 0.8034, 0.6312, 0.8248], ["Si", 0.5033, 0.3263, 0.7865], ["O", 0.1066, 0.3375, 0.596], ["O", 0.5391, 0.3651, 0.4203], ["Zr", 0.5288, 0.5076, 0.3875], ["Si", 0.2912, 0.5521, 0.743], ["O", 0.6559, 0.7361, 0.6579], ["Zr", 0.9651, 0.9418, 0.3387], ["O", 0.4387, 0.7859, 0.8758], ["Zr", 0.6518, 0.7091, 0.4979], ["O", 0.7766, 0.9069, 0.7115], ["O", 0.3333, 0.3092, 0.6444], ["O", 0.3873, 0.4705, 0.3409], ["O", 0.4808, 0.1159, 0.4318], ["O", 0.5338, 0.4315, 0.2497], ["O", 0.0061, 0.831, 0.4946], ["Zr", 0.5651, 0.0439, 0.6389], ["O", 0.4251, 0.5834, 0.6168], ["O", 0.5967, 0.6726, 0.2585], ["Zr", 0.2489, 0.7617, 0.6505], ["O", 0.4232, 0.0317, 0.7757], ["O", 0.6613, 0.0747, 0.6997], ["Si", 0.7103, 0.1809, 0.3541], ["Si", 0.4251, 0.8934, 0.5422], ["Si", 0.9351, 0.1965, 0.3944], ["O", 0.6602, 0.2893, 0.4828], ["O", 0.6253, 0.6883, 0.4202], ["O", 0.1864, 0.1793, 0.5683], ["O", 0.7626, 0.9885, 0.2466], ["O", 0.4225, 0.3145, 0.7376], ["Zr", 0.6907, 0.881, 0.3952], ["Si", 0.595, 0.2726, 0.4295], ["Zr", 0.358, 0.0505, 0.839], ["O", 0.2737, 0.9988, 0.2703], ["Zr", 0.0344, 0.1991, 0.7005], ["O", 0.6418, 0.0542, 0.3928], ["O", 0.5387, 0.5021, 0.676], ["O", 0.7069, 0.4301, 0.5732], ["Zr", 0.5292, 0.7618, 0.8236], ["O", 0.4192, 0.9927, 0.3472], ["Zr", 0.9379, 0.6489, 0.6539], ["Si", 0.7432, 0.5699, 0.5589], ["O", 0.9952, 0.0207, 0.6759], ["O", 0.8484, 0.3637, 0.7473], ["O", 0.2806, 0.6284, 0.6941], ["Si", 0.3352, 0.5165, 0.4899], ["Zr", 0.7331, 0.044, 0.7601], ["O", 0.476, 0.5915, 0.5108], ["O", 0.4266, 0.8721, 0.4266], ["O", 0.908, 0.3225, 0.5421], ["Si", 0.4012, 0.3868, 0.6933], ["O", 0.3063, 0.4438, 0.7089], ["O", 0.0139, 0.1914, 0.5168], ["O", 0.4536, 0.0117, 0.8873], ["Si", 0.7404, 0.3039, 0.7897], ["O", 0.8801, 0.6672, 0.5842], ["O", 0.9858, 0.604, 0.7911], ["O", 0.9183, 0.1571, 0.7529], ["O", 0.7717, 0.8556, 0.3321], ["O", 0.3498, 0.4704, 0.4342], ["Zr", 0.2425, 0.4942, 0.6333], ["O", 0.4066, 0.9121, 0.6901], ["Si", 0.6387, 0.5687, 0.2718], ["O", 0.6135, 0.2988, 0.7697], ["Si", 0.8937, 0.2101, 0.5058], ["Zr", 0.6287, 0.8386, 0.2806], ["O", 0.9438, 0.9287, 0.5919], ["O", 0.7151, 0.9233, 0.8208], ["Zr", 0.6104, 0.249, 0.5542], ["O", 0.7637, 0.0868, 0.5222], ["Si", 0.4511, 0.2826, 0.2568], ["O", 0.954, 0.6018, 0.8878], ["O", 0.6734, 0.6892, 0.7603], ["Zr", 0.1197, 0.7922, 0.7771], ["O", 0.2792, 0.7915, 0.7672], ["O", 0.8582, 0.2281, 0.3527], ["O", 0.1535, 0.4871, 0.7678], ["O", 0.1839, 0.9068, 0.8343], ["O", 0.6984, 0.8906, 0.4725], ["Zr", 0.343, 0.0485, 0.4972], ["Si", 0.4154, 0.9086, 0.7503], ["O", 0.6453, 0.135, 0.3016], ["O", 0.0931, 0.9089, 0.7355], ["Si", 0.0784, 0.8584, 0.4415], ["O", 0.2184, 0.0362, 0.6583], ["Zr", 0.8187, 0.9529, 0.6298], ["O", 0.1016, 0.7792, 0.6208], ["O", 0.7139, 0.166, 0.8039], ["O", 0.083, 0.2856, 0.3834], ["O", 0.968, 0.8295, 0.2864], ["O", 0.303, 0.8509, 0.5075], ["O", 0.1144, 0.75, 0.4305], ["Si", 0.2576, 0.118, 0.2856], ["Si", 0.122, 0.0285, 0.7005], ["Si", 0.7412, 0.76, 0.7095], ["O", 0.7423, 0.6114, 0.5026], ["O", 0.516, 0.2037, 0.2373], ["O", 0.6337, 0.5928, 0.584], ["O", 0.2686, 0.6008, 0.4868], ["O", 0.3935, 0.8733, 0.6012], ["O", 0.233, 0.6043, 0.3835], ["Zr", 0.2404, 0.4513, 0.3751], ["Si", 0.6773, 0.9369, 0.5344], ["O", 0.0568, 0.3795, 0.679], ["O", 0.7734, 0.6069, 0.2474], ["Zr", 0.4607, 0.0435, 0.2766], ["O", 0.4876, 0.8933, 0.2507], ["O", 0.8954, 0.233, 0.447], ["O", 0.2302, 0.9939, 0.5577], ["O", 0.5567, 0.8334, 0.3466], ["O", 0.6809, 0.2806, 0.3823], ["Zr", 0.9053, 0.3119, 0.616], ["O", 0.3982, 0.2174, 0.3134], ["H", 0.8458, 0.6836, 0.2604], ["H", 0.047, 0.845, 0.2724], ["H", 0.7703, 0.0707, 0.2468], ["H", 0.4472, 0.8533, 0.2198], ["H", 0.9499, 0.6658, 0.9073], ["H", 0.4295, 0.8576, 0.8853], ["H", 0.7807, 0.924, 0.8405], ["H", 0.5363, 0.0599, 0.9013]]}, "definitions": "The barrier for holes is the channel's valence edge less the insulator's, and that for electrons is the insulator's conduction edge less the channel's. By our own rule, the glass's valence edge passes over one filled level for every 20 anions, which in oxides usually puts it 0.2 to 0.7 eV under the highest, and with nitrogen can put it further. Its conduction edge passes over up to as many empty levels that are spread over fewer than ten atoms.", "run_times": ["r²SCAN and HSE06 on the channel in our DFT code, 2 runs (3 to 12 atoms): 17 to 235 s each on 16 vCPUs (AMD EPYC, Intel Xeon).", "melt, quench and vibrations of the glass with PET-MAD, 6 runs (108 atoms): 3,154 to 3,234 s each on 4 vCPUs (AMD EPYC).", "r²SCAN relaxation of the glass in our DFT code, 6 runs (108 atoms): 109 to 678 s each on 16 vCPUs (AMD EPYC, Intel Xeon).", "levels of the glass in our DFT code, once with HSE06 and twice with dielectric-dependent PBE0, 6 runs (108 atoms): 219 to 726 s each on 16 vCPUs (AMD EPYC, Intel Xeon).", "melt and quench of the film with PET-MAD, 16 runs (156 atoms): 1,976 to 2,989 s each on 4 vCPUs (AMD EPYC).", "relaxation of the sheet on the film with PET-MAD and D3, 16 runs (192 atoms): 530 to 849 s each on 4 vCPUs (AMD EPYC).", "r²SCAN+rVV10 relaxation of the stack in our DFT code, 16 runs (192 atoms): 101 to 195 s each on 16 vCPUs (AMD EPYC, Intel Xeon)."]}